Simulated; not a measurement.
{"formula": "FeCo2NiN", "space_group": "P4/mmm", "property": "magnetic moments under pressure", "method": {"name": "r²SCAN, from cells of slightly less and more volume with the shape and atoms relaxed, at 0 K", "program": "dft", "known_error": "In our tests of r²SCAN on three strongly magnetic metals, the net moment's fall with pressure was within 12% of the measured one in two of them, but three times too small in YFe₂, and in 29 crystals whose d ln m/d ln V was 1 or more, another meta-GGA found no magnetic order in half, and typically differed by a factor of two in the rest."}, "notes": ["The remaining notes are on the crystal's structure and ground state.", "r²SCAN can give a metal moments that are too large, or that the real one lacks, and can choose the wrong order."], "structure": {"cell": {"a": 3.687, "c": 3.796}, "sites": [["Fe", "1a", 0, 0, 0], ["Co", "2e", 0, 0.5, 0.5], ["Ni", "1c", 0.5, 0.5, 0], ["N", "1b", 0, 0, 0.5]], "relaxed_in": "r²SCAN", "starting_structure": "a calculated one from the Alexandria database"}, "values": {"log_moment_slope_with_log_volume": 0.7, "hydrostatic_bulk_modulus_GPa": 213}, "ground_state": {"method": "r²SCAN", "program": "dft", "energy_above_hull_meV_per_atom": 93, "magnetic_order": "ferromagnetic"}, "notes_on_the_results": {"notes": ["With 2% less and more volume (steps of 0.02 in ln V), and the shape and atoms relaxed, in the same magnetic order, the pressure changes by +4.42 and −4.11 GPa, which is a bulk modulus of 213 GPa. Each 1% of volume changes a by 0.32% and c by 0.36%.", "The integral of the spin density's size, which is 1.52 μB per atom, changes by −1.55% when squeezed and by +1.26% when stretched, so d ln m/d ln V is 0.70. The net moment changes by −0.085 and +0.064 μB per formula unit."]}, "run_times": {"this_property": ["r²SCAN relaxation in a fixed cell, 5 runs (5 atoms, 1,694 k-points, spin-polarised, 1 step): 6 to 11 s each on 16 vCPUs, summing to 45 s."]}}